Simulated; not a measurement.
{"formula": "Sr3Au2", "space_group": "R-3", "property": "optical response and colour of a metal", "method": {"name": "r²SCAN", "program": "dft", "known_error": "In our tests on 21 metals, its reflectance near 633 nm missed the measured one by 4 percentage points in the median, but by 19 to 28 in copper, TiN and AuAl₂, and in an earlier test by 38 in VN."}, "notes": ["The spectrum is that of independent particles, without local fields or spin–orbit coupling. The free electrons' damping isn't calculated, but taken as 0.1 eV. The transitions between bands are smeared by 0.1 eV, and their lifetimes, which would smooth peaks and dips, are left out.", "A reflectance is a flat surface's at normal incidence, and the colour is that of its mirror reflection in daylight. They and ε are means over polarisations. The film is free-standing and has that mean ε, and the sunlight is AM1.5G. The sphere is far smaller than the wavelength, and a value for a range is a mean over photon energy.", "r²SCAN puts the filled d bands of Au too high, so any transitions from them begin too low, in a true metal by some tenths of an eV.", "The lowest plasmon is taken as the first energy at which ε₁ rises through zero with an ε₂ under 2, or under 5 if that zero is sharp. The strongest peak of energy loss can lie far higher."], "structure": {"cell": {"a": 9.653, "c": 18.552}, "sites": [["Sr", "3a", 0, 0, 0], ["Sr", "6c", 0, 0, 0.2006], ["Sr", "18f", 0.0115, 0.2624, 0.5931], ["Au", "18f", 0.0239, 0.6115, 0.5673]], "relaxed_in": "r²SCAN", "starting_structure": "a measured one from the Crystallography Open Database"}, "values": {"unscreened_plasma_energy_of_free_electrons_eV": 2.34, "least_unscreened_plasma_energy_over_polarisations_eV": 2.09, "polarisation_of_plasmon_and_onset": "along c", "lowest_plasmon_eV": 7.95, "interband_onset_eV": null, "reflectance_percent": {"450 nm": 61, "550 nm": 67, "633 nm": 69, "650 nm": 68}, "permittivity_at_633_nm": {"ε1": -10, "ε2": 9.3}, "interband_ε2": {"0.5 eV": 55, "0.75 eV": 39, "1 eV": 33, "1.25 eV": 24, "1.5 eV": 18, "2 eV": 8.3, "3 eV": 1.6, "5 eV": 4.3}, "plasmonic_quality_−ε1/ε2_at_633_nm": 1.1, "colour_CIELAB": {"L*": 86, "a*": -1, "b*": 6, "C*": 6}, "sunlight_absorbed_by_an_opaque_piece_percent": 35, "daylight_through_a_10_nm_film_percent": 50, "width_of_hyperbolic_range_eV": 0.0, "absorption_of_a_small_sphere_in_water_um2_per_um3": {"400 to 700 nm": 59, "700 to 1350 nm": 6.1}, "mean_interband_ε2_from_800_to_2500_nm": 32}, "ground_state": {"method": "r²SCAN", "program": "dft", "energy_above_hull_meV_per_atom": 0, "magnetic_order": "none"}, "notes_on_the_results": {"notes": ["The free electrons' plasma energy is 2.34 eV (2.1 across c and 2.8 along c). The plasmon is given for light polarised along c, where the crystal conducts best. That polarisation's ε₁ first rises through zero at 3.34 eV, but with an ε₂ of 2.3 that is too damped to count as a plasmon. With such a loss a zero counts only if its width is under a fifth of its energy, and this one's width is 0.96 eV. The lowest zero that is sharp, or has little loss, is the plasmon at 7.95 eV. By axis, the lowest plasmons are: 3.19 eV (a zero at 0.11 eV is too damped) across c and 7.95 eV (a zero at 3.34 eV is too damped) along c.", "Up to 8 eV, the mean ε₂ of the transitions between bands has local peaks of 3.7 at 3.7 eV and 4.6 at 5.4 eV. For light polarised along c, the ε₂ of the transitions between bands is already over 1 at 0.3 eV, the lowest energy that is looked at, so no onset is given. A clear window, in which it stays under 1 just above the plasmon, is looked for only where the plasmon lies under 5 eV.", "At 633 nm, depending on the polarisation, it reflects 70% across c and 67% along c, a contrast of 3 points.", "Between 0.5 and 5 eV, a small sphere of it in water absorbs with its most prominent peak at 2.89 eV, where its cross-section for each volume is 134 μm² per μm³ and ε is −2.7 + 1.9i for the polarisation that absorbs most. The sphere's plasmon needs ε₁ near −3.5 and a small ε₂.", "From 3.20 eV to 3.33 eV, ε₁ is negative for one polarisation and positive for another, and that is the widest of several such stretches. But to count as hyperbolic it has to be larger in size than ε₂ in both, and no such range is 0.05 eV wide. Within that stretch it comes nearest at 3.24 eV, where ε is 0.37 + 1.7i across c and −0.47 + 2.0i along c."]}, "run_times": {"this_property": ["r²SCAN single point with independent-particle optics (15 atoms, 162 k-points, 178 empty bands): 23 min on 16 vCPUs (AMD EPYC)."]}}